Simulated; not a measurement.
{"step": "Al(C2H5)2(Cp)* → Al(C2H5)2* + (Cp)*", "abbreviations": {"Cp": "cyclopentadienyl, C5H5"}, "face": "Ni₂Al₃(10-11)", "about": "Part of a network of reactions for the thermal atomic layer deposition of Ni2Al3 on itself. The slab was cut from the crystal at rev-vdW-DF2's lattice (a = 4.023, c = 4.895 Å), and is 8.5 Å thick, with its lowest 56% of atoms held and Al outermost. In rev-vdW-DF2 it had the lowest surface energy of 27 endings of 9 low-index faces that aren't polar, each in its smallest cell, at chemical potentials midway between those of the film's equilibria with its two neighbouring solids. In rev-vdW-DF2's tests of this slab with Cl, CO and an adatom, a finer k-mesh than the energies' moved an energy of adsorption by up to 0.01 eV (0.9%), a wider cell (where the site was the same) by 0.01 eV (0.9%), and more held layers by 0.04 eV (2.9%), where the percentages are of those energies' mean size.", "method": "Plane-wave PAW DFT in our DFT code. rev-vdW-DF2 made the structures and vibrations, from starts that learned potentials proposed, and r²SCAN+rVV10, optB88-vdW and RPBE are single points on those structures. optB88-vdW is close kin to rev-vdW-DF2, so their agreement shows little, and RPBE has no dispersion, so it binds large fragments too weakly. A star marks what is adsorbed. Each fragment is alone in its cell on a clean face, where a film that grows is crowded and rough. Energies are electronic, with no zero-point energy unless they say so. The slab is Al96Ni48, with its lowest 80 atoms held, in a cell of 1.93 nm² by 27.5 Å, with a dipole correction. Its k-mesh is 2×2 shifted for structures and 3×3 for energies, which are extrapolated from a Gaussian smearing of 0.2 eV. Each energy had a search for lower electronic states. rev-vdW-DF2's also tested for a magnet, and the other methods have spin only where it found one. Wavenumbers are with the slab held still, so by the reduced mass the stretch of a bond to one of its atoms is too low, by up to about half where that atom is much the lighter. Reactants and products are each at their lowest found, and apart, from runs that aren't among those timed here. Free molecules and solids were relaxed in rev-vdW-DF2 too, in cells and meshes of their own, and each method has one cutoff for them and the slab. Atoms count as bonded within 1.22 times the sum of their covalent radii plus 0.1 Å, and hollows of different stacking aren't told apart.", "search": "The learned potential PET-MAD began 32 scans, and refined the lowest, which it also tried at 24 other places. Another learned potential climbed from 32 copies of the lowest tops. DFT tried 3 of the lowest paths, and a lower one may exist. Moves between sites and conformers are taken to be faster than the step. One calculator jumped between all these structures, which is the likely cause of any warning on its trajectory's energy.", "known_errors": ["Against 15 barriers of small molecules on Ru, Rh, Ir and NiAl, derived from measurements (three are those of functionals that match molecular beams, one of them RPBE), the mean absolute error was 0.41 eV (46% of the mean size) in rev-vdW-DF2, 0.50 (55%) in r²SCAN+rVV10, 0.35 (39%) in optB88-vdW and 0.16 (18%) in RPBE. On average rev-vdW-DF2 put the 7 from the gas 0.56 eV (77%) too low, the 5 splittings on the surface 0.29 eV (31%) too low and the 3 recombinations 0.28 eV (22%) too high. In rev-vdW-DF2, 29 differences between them of over 0.2 eV (0.87 on average) were 58% off, and 86% had the right sign. So rev-vdW-DF2 missed our pass mark (0.2 eV and 25%, with differences under 50% off and 85% right in sign). RPBE met it. Trends between faces are barely tested. No measured case had a halogen, a precursor or a large ligand, or was on Mo or a silicide.", "In all 26 whole reactions that were checked against tabulated enthalpies (of metal halides, carbonyls and RuO₄), all four methods put the way from the gaseous precursor to the film too far uphill, by a mean 1.6 to 1.9 eV a molecule (47% to 57% of the mean size). Their spread doesn't show this error, and how it's shared among the steps is unknown.", "A random 162 steps were searched again on PET-MAD alone, about three times as hard and from another seed. In rev-vdW-DF2 its top was over 0.1 eV lower (about 14% of a typical barrier) in 24, and that much higher in 11. Only 10 of the lower ones were converged saddles that lead to the products, and those were at most 0.5 eV lower.", "As a test of the program alone, VASP made r²SCAN+rVV10 single points on the same structures for 1099 steps of smaller fragments without spin. Its barriers differed from our DFT code's by a mean 0.004 eV (0.6% of their mean size), and by at most 0.03."], "outcome": "The top is a saddle that was converged on DFT's forces, with a negative curvature along its mode. DFT relaxations from its two sides gave the structures before and after it. Those could stop at 0.05 eV/Å, so either may be a shelf and no true minimum.", "top_above_the_reactants_eV": {"r²SCAN+rVV10": 0.15, "optB88-vdW": 0.33, "RPBE": 0.39}, "top_above_the_free_molecule_eV": {"r²SCAN+rVV10": -1.99, "optB88-vdW": -1.77, "RPBE": -0.14, "signs": "agree"}, "reaction_energy_eV": {"rev-vdW-DF2": -0.47, "r²SCAN+rVV10": -0.53, "optB88-vdW": -0.45, "RPBE": -0.59, "range": "0.14 eV, 27% of their mean size (0.08 eV without RPBE)", "signs": "agree"}, "rates": {"about": "By transition-state theory, at kT/h over the highest in free energy of the top and the two sides, with no tunnelling, diffusion or count of equivalent paths. Where two fragments meet, a constant is per site, and is to be multiplied by both coverages. The adsorbate's atoms vibrate harmonically on a rigid slab, with imaginary modes and those under 50 cm⁻¹ raised to that, which understates the entropy of what is loosely bound.", "°C": [200, 300, 400], "forward": {"rev-vdW-DF2_zero_point_change_to_the_top_eV": 0.01, "rev-vdW-DF2_prefactor_over_the_top_at_300_°C_per_s": "3.0e+11", "log10_rate_constant_per_s": {"rev-vdW-DF2": [8.7, 9.1, 9.5], "r²SCAN+rVV10": [9.7, 10.0, 10.2], "optB88-vdW": [7.8, 8.4, 8.9], "RPBE": [7.3, 8.0, 8.5], "range": [2.4, 2.0, 1.7], "range_without_RPBE": [1.9, 1.6, 1.3]}}, "backward": {"rev-vdW-DF2_zero_point_change_to_the_top_eV": 0.02, "rev-vdW-DF2_prefactor_over_the_top_at_300_°C_per_s": "1.0e+12", "log10_rate_constant_per_s": {"rev-vdW-DF2": [4.2, 5.5, 6.5], "r²SCAN+rVV10": [4.6, 5.9, 6.8], "optB88-vdW": [3.5, 5.0, 6.0], "RPBE": [1.5, 3.3, 4.6], "range": [3.1, 2.6, 2.2], "range_without_RPBE": [1.1, 0.9, 0.8]}}, "from_the_gas": {"about": "Of an ideal gas that is trapped at every collision, and then either leaves or takes this step, on 15 sites a nm².", "collisions_per_site_and_s_at_10_Pa": [6600.0, 6000.0, 5500.0], "log10_chance_per_collision": {"rev-vdW-DF2": [0.0, 0.0, 0.0], "r²SCAN+rVV10": [0.0, 0.0, 0.0], "optB88-vdW": [0.0, 0.0, 0.0], "RPBE": [-5.9, -6.2, -6.3], "range": [5.9, 6.2, 6.3], "range_without_RPBE": [0.0, 0.0, 0.0]}}}, "in_rev-vdW-DF2": {"apart": {"Al(C2H5)2(Cp)*": "Al to 4 Al; C to 1 Al (×3)", "Al(C2H5)2*": "Al to 4 Al; C to 1 Al", "(Cp)*": "C to 1 Al (×3)"}, "along_the_path": {"before": {"eV_against_the_top_on_the_structures_mesh": -0.07, "parting_Al1–C24_Å": 2.2, "bonded": "Al to 3 Al; C to 1 Al (×3)"}, "top": {"eV_against_the_top_on_the_structures_mesh": 0.0, "parting_Al1–C24_Å": 2.74, "bonded": "Al to 4 Al and 1 Ni; C to 1 Al (×5)"}, "after": {"eV_against_the_top_on_the_structures_mesh": -0.1, "parting_Al1–C24_Å": 3.49, "bonded": "Al to 4 Al and 1 Ni; C to 1 Al (×5)"}}, "at_the_top": {"bonds_to_the_slab_Å": {"Al1–Al(s)": [2.62, 2.63, 2.81, 2.89], "Al1–Ni(s)": [2.68], "C2–Al(s)": [2.38], "C16–Al(s)": [2.09], "C20–Al(s)": [2.5], "C22–Al(s)": [2.06], "C24–Al(s)": [2.13]}, "own_bonds_Å": {"Al1–C2": 2.09, "C2–C5": 1.53, "Al1–C9": 2.0, "C9–C12": 1.54, "C16–C18": 1.47, "C18–C20": 1.38, "C20–C22": 1.49, "C16–C24": 1.57, "C22–C24": 1.58}, "bader_charge_e": -1.81, "bader_charges_e": {"Al1": 1.73, "C2": -0.8, "C5": 0.03, "C9": -0.65, "C12": 0.03, "C16": -0.53, "C18": -0.12, "C20": -0.24, "C22": -0.55, "C24": -0.63}, "work_function_eV": {"clean": 3.88, "with_it": 3.63}, "d_band_centre_of_the_bonded_atoms_when_clean_eV": -2.23, "largest_move_of_a_slab_atom_Å": 0.29, "wavenumbers_cm-1": "63i 54 69 79 91 105 114 145 156 162 196 212 228 229 242 270 299 314 363 433 507 533 564 574 604 677 729 762 794 818 878 885 900 907 936 948 951 969 975 984 996 1041 1073 1123 1167 1176 1199 1203 1214 1224 1314 1355 1359 1364 1383 1438 1445 1446 1453 1469 2791 2888 2894 2894 2918 2923 2935 2952 2969 2970 2980 2981 2988 3062 3082", "structure_Å": "Al1 0.00 0.00 1.66; C2 0.72 1.80 2.45; H3 -0.25 1.93 2.98; H4 0.79 2.80 1.96; C5 1.87 1.68 3.45; H6 2.84 1.62 2.93; H7 1.79 0.78 4.08; H8 1.91 2.55 4.13; C9 -1.03 -1.01 3.04; H10 -0.33 -1.70 3.57; H11 -1.76 -1.67 2.54; C12 -1.77 -0.12 4.05; H13 -2.37 -0.71 4.76; H14 -1.07 0.49 4.65; H15 -2.46 0.58 3.54; C16 2.26 -3.03 2.02; H17 1.47 -3.48 2.65; C18 3.63 -3.43 2.38; H19 3.91 -4.45 2.64; C20 4.51 -2.37 2.34; H21 5.55 -2.43 2.65; C22 3.82 -1.08 2.04; H23 4.05 -0.30 2.77; C24 2.29 -1.47 2.01; H25 1.82 -1.10 2.94; Ni(s) -0.14 0.11 -1.02; Al(s) 1.78 -0.98 -0.01; Al(s) -0.87 -1.94 -0.18; Al(s) 1.17 1.76 0.12; Al(s) -1.99 1.31 0.03; Al(s) 1.97 -3.74 0.07; Al(s) 4.96 -3.35 0.09; Al(s) 4.40 -0.49 0.15"}}, "notes": ["Whatever has over nine atoms other than H is in a wider cell than the rest. Each energy is taken against its own cell's clean slab.", "No barrier was sought between the gas and its adsorbed state."], "doubts": ["Some of these results are doubtful; see the notes after them."], "notes_on_the_results": {"doubts": ["Al(C2H5)2(Cp)* has a ring that lies on the slab, and holds its Al by only one carbon, so it's well on the way to splitting."]}, "run_times": ["a search for a fragment's poses with the learned potential PET-MAD (169 atoms): 2,144 s on 16 vCPUs (AMD EPYC).", "a search for a step's saddles with the learned potential PET-MAD (169 atoms): 4,103 s on 16 vCPUs (Intel Xeon).", "rev-vdW-DF2 search for a saddle and its ends in our DFT code, with the learned potential PET-MAD choosing the steps (169 atoms): 1,672 s on 16 vCPUs (AMD EPYC).", "rev-vdW-DF2 relaxation of a slab in our DFT code (144 atoms): 128 s on 16 vCPUs (Intel Xeon).", "rev-vdW-DF2 single point on a slab in our DFT code, with a search for lower electronic states, 2 runs (144 atoms): 99 to 707 s each on 16 vCPUs (AMD EPYC, Intel Xeon).", "r²SCAN+rVV10 single point on a slab in our DFT code, with a search for lower electronic states, 2 runs (144 to 169 atoms): 338 to 380 s each on 16 vCPUs (AMD EPYC, Intel Xeon).", "optB88-vdW single point on a slab in our DFT code, with a search for lower electronic states, 2 runs (144 to 169 atoms): 102 to 145 s each on 16 vCPUs (AMD EPYC, Intel Xeon).", "RPBE single point on a slab in our DFT code, with a search for lower electronic states, 2 runs (144 to 169 atoms): 76 to 105 s each on 16 vCPUs (AMD EPYC).", "searches for saddles and their ends with a learned potential, and not DFT (169 atoms): 23 s on one shared H100.", "a run of our DFT code that needed more memory (169 atoms): 710 s on 16 vCPUs (Intel Xeon).", "rev-vdW-DF2 single point on a slab in our DFT code, with a search for lower electronic states (169 atoms): 311 s on 32 vCPUs (AMD EPYC).", "rev-vdW-DF2 force constants of an adsorbate by finite differences in our DFT code, 5 runs (169 atoms): 1,084 to 2,192 s each on 16 vCPUs (AMD EPYC, Intel Xeon)."]}